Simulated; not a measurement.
{"material": "Ru on In₂AsP(001)", "family": "semiconductors under one contact", "design": {"semiconductor": "In2AsP", "face": "(001)", "contact": "Ru"}, "name": "Ru on In₂AsP(001)", "semiconductor": "In2AsP", "semiconductor_face": "(001)", "contact": "Ru", "contact_structure": "hcp", "contact_space_group": "P6_3/mmc", "spin": "none, so any magnetic order is left out", "terminating_element": null, "segregated_element": null, "method": "Periodic cells of alternating semiconductor and contact, each with two interfaces and its own orientation of the contact, which takes the strain. The learned potential PET-MAD chose each cell's endings and arrangement. Our DFT code then relaxed all but the semiconductor's middle in r²SCAN (PAW, 480 eV). A barrier joins r²SCAN's Fermi level to the bulk's HSE06 band edges through the electrostatic potential in that middle, with spin–orbit coupling in the valence edge. It and the interface energy are means of the cell's two interfaces. The interface energy is against the bulk semiconductor and the strained contact, whose strain energy is the learned potential's, at the chemical potentials given, which are in the middle of any range that is left free, and against the pure element for any added atoms. That with no reservoir has each cell at the potentials that favour it least, of those that the two crystals allow with the difference between the two mixed elements held as given. A relaxation has settled once its forces are under 0.12 eV/Å and the next step promises under 0.03 eV, or once they are under 0.35 eV/Å and two steps have gained under 0.03 eV.", "check_against_measurements": {"summary": "The calculated electron barriers were compared with 84 published values, for cleanly laid metals and a few silicides on 16 semiconductors, and their difference between two semiconductors under one contact was 0.42 eV off (root mean square), or 0.38 eV without two partly finished cases. Diamond, SiC, GaN and ZnO were then set aside, as their barriers had been 0.6 to 1.2 eV off in separate checks of changing the contact, and on the other eleven it was 0.30 eV off, against 0.58 eV for predicting none, with barriers that were 0.16 eV too low on average, and nearly 0.4 eV on ZnS, ZnTe and CdTe. The difference between two contacts on one III–V crystal was worse than predicting none, and so was that between two nitrides or other such compounds on Si or Ge. On Ge, counting a later comparison, six of the seven contacts that were calculated under 0.35 eV measure 0.49 to 0.60. The ordered alloys, InAs, GaSb, AlSb, AlP, BP, BAs, BeTe, CdSe, the polar faces of CdS, compound contacts on any of these but Si and Ge, hole barriers, interface energies and the effect of changing the face are unchecked.", "properties": {"electron barrier": {"bar": "missed, with an error in a change of 0.42 eV, against a bar of 0.40 and 1.50 for predicting no change, once two partly finished cases are counted", "least_change_taken_as_resolved": "0.45 eV"}}, "failed": {"a barrier's change between two contacts on one III–V crystal": "an error in a change of 0.22 eV, against a bar of 0.40 and 0.17 for predicting no change", "a barrier's change between two nitrides or other such compounds on Si or Ge": "an error in a change of 0.36 eV, against a bar of 0.40 and 0.26 for predicting no change"}}, "notes": ["arsenic's chemical potential is against its layers as r²SCAN relaxed them, which lie much further apart than in grey arsenic", "every interface is clean and at 0 K; the search lets the outer 3 to 4 Å of each crystal mix, which for a reactive metal can take up most or all of the contact, as that may be only 11 Å thick", "the search is short and can miss the lowest arrangement, and the barriers have no image lowering or band bending", "the k-mesh is shifted to leave out the zone's centre, so states at a band's very edge aren't sampled; a negative barrier means that the Fermi level lies in the band, and its size is rough", "VASP supplied the band edges' small steps from the k-mesh to the true extrema, and the spin–orbit shift", "the two mixed elements' chemical potentials differ as the energies of formation of InAs and InP do, or as nearly as the contact allows", "In₂AsP is an ordered crystal, which stands for the alloy with equal parts"], "caution": "Some of these results are doubtful; see the notes after them.", "electron_barrier_eV": 0.01, "hole_barrier_eV": 0.74, "hse06_band_gap_eV": 0.75, "interface_energy_J_per_m2": 0.61, "interface_energy_with_no_reservoir_J_per_m2": 0.78, "values_are": "means over the cells", "cells_without_a_result": 0, "barrier_standard_error_eV": 0.14, "barrier_standard_error_is": "from the 0.14 eV by which such a contact's cells usually scatter", "chemical_potentials_against_the_elements_eV": {"In": -0.37, "As": -0.39, "P": -0.37, "Ru": 0.0}, "cells": [{"contact_face": "(10-10)", "contact_strains_percent": [4.7, -0.3], "area_angstrom2": 72.2, "formula": "As20In38P22Ru62", "electron_barrier_eV": 0.01, "hole_barrier_eV": 0.74, "interface_energy_J_per_m2": 0.61, "rough_electron_barriers_at_the_semiconductors_upper_and_lower_faces_from_the_field_in_its_middle_eV": [-0.1, 0.11], "k_mesh": [4, 4, 1], "largest_force_eV_per_angstrom": 0.101, "relaxation_settled": true, "thickest_mixed_layer_angstrom": 1.7, "contact_atoms": 62, "contact_atoms_over_3.6_angstrom_from_the_semiconductors": 28, "structure_from_the_learned_potential": {"lattice_angstrom": [[8.495, 0.0, 0.0], [0.0, 8.496, 0.0], [0.551, -1.891, 40.517]], "species": ["Ru", "Ru", "Ru", "Ru", "Ru", "Ru", "Ru", "Ru", "Ru", "Ru", "Ru", "Ru", "P", "Ru", "Ru", "Ru", "Ru", "Ru", "P", "P", "P", "Ru", "P", "Ru", "Ru", "Ru", "In", "In", "In", "In", "In", "As", "As", "As", "As", "In", "In", "In", "In", "P", "P", "P", "P", "In", "In", "In", "In", "As", "As", "As", "As", "In", "In", "In", "In", "P", "P", "P", "P", "In", "In", "In", "In", "As", "As", "As", "As", "In", "In", "In", "In", "P", "P", "P", "P", "In", "In", "In", "In", "As", "As", "As", "As", "In", "In", "In", "In", "P", "P", "P", "P", "In", "In", "In", "In", "As", "As", "As", "As", "Ru", "P", "In", "Ru", "Ru", "Ru", "Ru", "Ru", "Ru", "Ru", "Ru", "Ru", "Ru", "Ru", "Ru", "Ru", "Ru", "Ru", "Ru", "Ru", "Ru", "Ru", "Ru", "Ru", "Ru", "Ru", "Ru", "Ru", "Ru", "Ru", "Ru", "Ru", "Ru", "Ru", "Ru", "Ru", "Ru", "Ru", "Ru", "Ru", "Ru", "Ru", "Ru"], "cartesian_positions_angstrom": [[5.63, -0.0, -17.491], [2.693, -0.002, -17.49], [8.387, 4.249, -17.429], [2.693, 4.259, -17.404], [5.629, 4.235, -17.393], [8.376, -0.009, -17.366], [4.164, 6.332, -16.719], [1.266, 2.091, -16.734], [4.193, 2.152, -16.716], [1.314, 6.421, -16.687], [7.0, 2.087, -16.682], [6.979, 6.379, -16.676], [4.173, -0.005, -15.623], [1.224, 4.279, -15.141], [7.082, 4.19, -15.104], [4.183, 4.29, -15.034], [6.601, -0.003, -15.014], [1.765, 0.018, -15.002], [2.61, 2.558, -14.934], [6.102, 6.102, -14.462], [2.162, 6.188, -14.421], [8.377, 6.499, -14.304], [6.291, 2.259, -14.26], [0.05, 1.996, -14.224], [4.152, 6.977, -13.938], [4.231, 1.469, -13.903], [8.21, 8.348, -12.41], [8.387, 4.412, -12.453], [2.002, 1.874, -12.343], [4.231, 4.634, -12.251], [4.234, 8.277, -11.658], [2.054, 4.229, -10.682], [6.362, 4.289, -10.663], [1.894, 8.431, -10.385], [6.477, 0.019, -10.401], [6.393, 6.324, -8.98], [6.379, 2.219, -8.992], [2.11, 6.258, -8.916], [2.116, 2.143, -8.928], [8.495, 6.372, -7.501], [8.495, 2.124, -7.501], [4.247, 6.372, -7.501], [4.247, 2.124, -7.501], [0.0, 0.0, -6.048], [8.495, 4.248, -6.048], [4.247, 0.0, -6.048], [4.247, 4.248, -6.048], [6.371, 8.496, -4.501], [6.371, 4.248, -4.501], [2.124, 8.496, -4.501], [2.124, 4.248, -4.501], [6.371, 6.372, -2.952], [6.371, 2.124, -2.952], [2.124, 6.372, -2.952], [2.124, 2.124, -2.952], [8.495, 6.372, -1.5], [8.495, 2.124, -1.5], [4.247, 6.372, -1.5], [4.247, 2.124, -1.5], [0.0, 0.0, -0.047], [8.495, 4.248, -0.047], [4.247, 0.0, -0.047], [4.247, 4.248, -0.047], [6.371, 8.496, 1.5], [6.371, 4.248, 1.5], [2.124, 8.496, 1.5], [2.124, 4.248, 1.5], [6.371, 6.372, 3.048], [6.371, 2.124, 3.048], [2.124, 6.372, 3.048], [2.124, 2.124, 3.048], [8.495, 6.372, 4.501], [8.495, 2.124, 4.501], [4.247, 6.372, 4.501], [4.247, 2.124, 4.501], [0.0, 0.0, 5.954], [8.495, 4.248, 5.954], [4.247, 0.0, 5.954], [4.247, 4.248, 5.954], [6.371, 8.496, 7.501], [6.371, 4.248, 7.501], [2.124, 8.496, 7.501], [2.124, 4.248, 7.501], [6.424, 6.39, 9.031], [6.372, 2.107, 9.021], [2.104, 6.356, 9.044], [2.059, 2.144, 9.067], [4.272, 6.392, 10.444], [4.242, 2.268, 10.465], [8.438, 1.967, 10.561], [0.015, 6.265, 10.563], [4.37, 0.078, 11.752], [7.828, 4.08, 11.884], [4.539, 4.373, 12.058], [0.223, 8.302, 12.152], [3.081, 6.757, 13.951], [6.284, 6.811, 13.951], [6.145, 2.057, 13.982], [3.216, 2.117, 13.98], [6.293, 4.446, 14.208], [0.451, 2.042, 14.21], [0.576, 4.78, 14.37], [4.676, 0.154, 14.409], [1.821, 0.228, 14.497], [3.288, 4.463, 14.516], [7.562, 0.233, 14.571], [4.691, 2.458, 16.054], [4.686, 6.481, 16.06], [7.522, 2.486, 16.095], [1.879, 2.468, 16.108], [7.511, 6.498, 16.129], [1.903, 6.519, 16.159], [0.457, 0.214, 16.807], [3.308, 0.235, 16.819], [6.106, 0.231, 16.822], [6.102, 4.473, 16.99], [3.305, 4.468, 17.063], [0.454, 4.488, 17.059], [0.454, 6.648, 18.465], [0.452, 2.32, 18.463], [6.124, 6.629, 18.424], [6.106, 2.326, 18.461], [3.286, 6.636, 18.451], [3.304, 2.321, 18.489], [7.521, 0.233, 19.183], [7.524, 4.478, 19.208], [4.71, 0.224, 19.2], [4.724, 4.485, 19.232], [1.885, 0.235, 19.2], [1.861, 4.478, 19.234], [7.546, 6.6, 20.751], [7.541, 2.358, 20.754], [4.718, 6.605, 20.775], [4.719, 2.351, 20.778], [1.866, 6.607, 20.761], [1.87, 2.353, 20.767], [6.154, 0.243, 21.506], [6.134, 4.46, 21.548], [3.296, 0.245, 21.516], [3.292, 4.468, 21.548], [0.438, 0.228, 21.499], [0.451, 4.48, 21.53]]}, "structure_relaxed_in_r2scan": {"lattice_angstrom": [[8.495, 0.0, 0.0], [0.0, 8.496, 0.0], [0.525, -1.901, 40.539]], "species": ["Ru", "Ru", "Ru", "Ru", "Ru", "Ru", "Ru", "Ru", "Ru", "Ru", "Ru", "Ru", "P", "Ru", "Ru", "Ru", "Ru", "Ru", "P", "P", "P", "Ru", "P", "Ru", "Ru", "Ru", "In", "In", "In", "In", "In", "As", "As", "As", "As", "In", "In", "In", "In", "P", "P", "P", "P", "In", "In", "In", "In", "As", "As", "As", "As", "In", "In", "In", "In", "P", "P", "P", "P", "In", "In", "In", "In", "As", "As", "As", "As", "In", "In", "In", "In", "P", "P", "P", "P", "In", "In", "In", "In", "As", "As", "As", "As", "In", "In", "In", "In", "P", "P", "P", "P", "In", "In", "In", "In", "As", "As", "As", "As", "Ru", "P", "In", "Ru", "Ru", "Ru", "Ru", "Ru", "Ru", "Ru", "Ru", "Ru", "Ru", "Ru", "Ru", "Ru", "Ru", "Ru", "Ru", "Ru", "Ru", "Ru", "Ru", "Ru", "Ru", "Ru", "Ru", "Ru", "Ru", "Ru", "Ru", "Ru", "Ru", "Ru", "Ru", "Ru", "Ru", "Ru", "Ru", "Ru", "Ru", "Ru", "Ru"], "cartesian_positions_angstrom": [[5.661, -0.01, -17.512], [2.665, -0.01, -17.504], [8.395, 4.233, -17.455], [2.718, 4.252, -17.418], [5.608, 4.217, -17.403], [8.395, -0.013, -17.377], [4.172, 6.343, -16.744], [1.271, 2.088, -16.752], [4.186, 2.125, -16.754], [1.312, 6.401, -16.732], [7.003, 2.074, -16.722], [6.999, 6.37, -16.738], [4.175, -0.012, -15.676], [1.217, 4.272, -15.163], [7.095, 4.175, -15.156], [4.19, 4.269, -15.066], [6.641, -0.01, -15.069], [1.674, 0.008, -15.068], [2.614, 2.554, -14.954], [6.013, 6.061, -14.618], [2.128, 6.2, -14.457], [8.34, 6.48, -14.352], [6.302, 2.243, -14.265], [0.05, 2.008, -14.227], [4.12, 6.977, -13.964], [4.243, 1.434, -13.949], [8.207, 8.338, -12.452], [8.384, 4.386, -12.517], [2.02, 1.846, -12.368], [4.227, 4.788, -12.208], [4.274, 8.302, -11.684], [2.037, 4.226, -10.682], [6.381, 4.282, -10.679], [1.892, 8.405, -10.402], [6.517, 0.025, -10.4], [6.397, 6.321, -8.996], [6.376, 2.219, -9.0], [2.113, 6.244, -8.915], [2.116, 2.112, -8.934], [8.495, 6.372, -7.501], [8.495, 2.124, -7.501], [4.247, 6.372, -7.501], [4.247, 2.124, -7.501], [0.0, 0.0, -6.048], [8.495, 4.248, -6.048], [4.247, 0.0, -6.048], [4.247, 4.248, -6.048], [6.371, 8.496, -4.501], [6.371, 4.248, -4.501], [2.124, 8.496, -4.501], [2.124, 4.248, -4.501], [6.371, 6.372, -2.952], [6.371, 2.124, -2.952], [2.124, 6.372, -2.952], [2.124, 2.124, -2.952], [8.495, 6.372, -1.5], [8.495, 2.124, -1.5], [4.247, 6.372, -1.5], [4.247, 2.124, -1.5], [0.0, 0.0, -0.047], [8.495, 4.248, -0.047], [4.247, 0.0, -0.047], [4.247, 4.248, -0.047], [6.371, 8.496, 1.5], [6.371, 4.248, 1.5], [2.124, 8.496, 1.5], [2.124, 4.248, 1.5], [6.371, 6.372, 3.048], [6.371, 2.124, 3.048], [2.124, 6.372, 3.048], [2.124, 2.124, 3.048], [8.495, 6.372, 4.501], [8.495, 2.124, 4.501], [4.247, 6.372, 4.501], [4.247, 2.124, 4.501], [0.0, 0.0, 5.954], [8.495, 4.248, 5.954], [4.247, 0.0, 5.954], [4.247, 4.248, 5.954], [6.371, 8.496, 7.501], [6.371, 4.248, 7.501], [2.124, 8.496, 7.501], [2.124, 4.248, 7.501], [6.436, 6.39, 9.047], [6.396, 2.105, 9.041], [2.111, 6.36, 9.052], [2.089, 2.144, 9.077], [4.278, 6.389, 10.458], [4.264, 2.287, 10.491], [8.477, 1.98, 10.563], [0.035, 6.303, 10.568], [4.354, 0.084, 11.775], [7.844, 4.111, 11.851], [4.55, 4.396, 12.117], [0.245, 8.34, 12.175], [3.07, 6.764, 14.034], [6.266, 6.815, 14.033], [6.124, 2.105, 14.088], [3.196, 2.135, 14.041], [6.389, 4.469, 14.144], [0.441, 2.05, 14.24], [0.582, 4.783, 14.383], [4.666, 0.17, 14.443], [1.821, 0.238, 14.512], [3.224, 4.465, 14.528], [7.542, 0.25, 14.581], [4.654, 2.392, 16.128], [4.669, 6.497, 16.107], [7.505, 2.456, 16.142], [1.864, 2.441, 16.156], [7.511, 6.493, 16.15], [1.87, 6.518, 16.191], [0.44, 0.21, 16.817], [3.277, 0.207, 16.824], [6.08, 0.207, 16.832], [6.08, 4.462, 16.972], [3.296, 4.463, 17.054], [0.43, 4.468, 17.076], [0.432, 6.629, 18.466], [0.436, 2.304, 18.492], [6.11, 6.604, 18.431], [6.093, 2.317, 18.467], [3.268, 6.613, 18.454], [3.275, 2.311, 18.486], [7.494, 0.221, 19.189], [7.501, 4.454, 19.214], [4.691, 0.212, 19.2], [4.695, 4.463, 19.22], [1.866, 0.218, 19.207], [1.851, 4.452, 19.226], [7.51, 6.586, 20.748], [7.517, 2.336, 20.76], [4.693, 6.59, 20.761], [4.69, 2.328, 20.766], [1.862, 6.593, 20.758], [1.856, 2.333, 20.772], [6.118, 0.226, 21.524], [6.107, 4.441, 21.557], [3.271, 0.223, 21.528], [3.278, 4.449, 21.56], [0.422, 0.205, 21.515], [0.431, 4.471, 21.535]]}}], "notes_on_the_results": {"notes": ["in cell 1 the two interfaces together are rich in the semiconductor's anions, as the search could choose among a face's endings and add atoms; a real contact with fewer to draw on could have another barrier", "at electron barriers under 0.10 eV the Fermi level is inside r²SCAN's own conduction band, whose electrons may hold the barrier up", "in its cell the two crystals have mixed, so the interface isn't abrupt: the barrier there is that of the mixed layer found, and not of the contact's own crystal and face, and the interface energy includes the heat of that reaction, as far as this thin cell and short search let it go", "the search could add or remove atoms at the chemical potentials given, as if from a reservoir, and the interface energy includes what that gained; had the two crystals been their only source, with pure elements left over or the alloy's proportions shifted, the same cells would give 0.78 J/m², or less if those elements reacted in turn", "along (001) this ordered alloy is a stack of pure planes, and the search tried only three of each face's four endings, so which parent compound's layer meets the contact, and a surplus of up to a plane, may come from that limit or from only a slight preference"]}, "run_times": ["structure search with the learned potential PET-MAD, 3 runs (142 to 251 atoms): 459 to 773 s each on 16 vCPUs (Intel Xeon).", "r²SCAN relaxation in our DFT code (142 atoms): 255 s on 16 vCPUs (AMD EPYC).", "r²SCAN single point in our DFT code (142 atoms): 370 s on 60 vCPUs (Intel Xeon)."]}